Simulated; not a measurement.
{"formula": "Rb2CuVS4", "space_group": "Fddd", "property": "an insulator's gap by GW with its levels iterated, and r²SCAN's screening held", "method": {"name": "evGW₀, starting from the crystal as relaxed in r²SCAN+rVV10", "program": "VASP 6.6.1; our DFT code", "as_run": ["evGW₀, by VASP on top of our DFT code's G₀W₀, on the structure that r²SCAN+rVV10 relaxed in our DFT code, without spin–orbit coupling or phonons. The levels in G are iterated, while the orbitals and the screening stay r²SCAN's."], "by_quantity": ["band gap, least direct gap: evGW₀"], "in_general": "The quasiparticle levels are put back into the Green's function until they reproduce themselves, while the orbitals and the screening stay r²SCAN's. That suits s and p semiconductors, and fails where r²SCAN's bands are poor. Spin–orbit coupling and phonons are left out. On nine simple solids it missed measured gaps, with phonons' effect removed, by 0.1 eV on average and 0.4 at worst. Our DFT code calculates the first step and VASP the further cycles. Our own scripts extrapolate the first step in plane waves and k-points, add the cycles' change, and interpolate onto denser bands."}, "notes": ["evGW₀, by VASP on top of our DFT code's G₀W₀, on the structure that r²SCAN+rVV10 relaxed in our DFT code, without spin–orbit coupling or phonons. The levels in G are iterated, while the orbitals and the screening stay r²SCAN's."], "structure": {"origin_choice": 2, "cell": {"a": 5.405, "b": 13.221, "c": 23.186}, "sites": [["Rb", "16g", 0.125, 0.125, 0.4462], ["Cu", "8a", 0.125, 0.125, 0.125], ["V", "8b", 0.125, 0.125, 0.625], ["S", "32h", 0.1073, 0.2801, 0.9286]], "relaxed_in": "r²SCAN+rVV10", "starting_structure": "a measured one from the Crystallography Open Database"}, "values": {"band_gap_by_evGW₀_in_eV": 2.88, "least_direct_gap_by_evGW₀_in_eV": 3.13}, "notes_on_the_results": {"notes": ["Band gap by evGW₀: 2.88 eV, indirect, from a point near k = (0.47, 0, 0) to Γ. The least direct gap is 3.13 eV, at a point near k = (0.47, 0, 0). Here k is in the reciprocal axes of the conventional cell.", "Between the two edge states r²SCAN gives a gap of 1.47 eV, one step of GW from it gives 2.49 and evGW₀ gives 2.88.", "One step keeps only the share Z of the correction, 0.71 at the top and 0.70 at the bottom, and iterating the levels restores part of the rest.", "Convergence: the first step is our DFT code's, extrapolated in its k-mesh and basis, with a remainder that is fitted to higher cutoffs in small cells. What the cycles add to it is VASP's, on 5 k-points with the screening cut off at 100 eV. The numerical error is about ±0.10 eV, its largest part from the first step's extrapolations."], "on_the_method": {"caveats": ["The numerical error is about ±0.10 eV, its largest part from the first step's extrapolations."], "uncertainty_of_the_calculation": {"band gap": "0.1 eV"}}}, "run_times": {"this_calculation": ["Our DFT code, G₀W₀@r²SCAN quasiparticle energies with their ground state, 2 runs (16 atoms): 27 s (3 k-points, 2,067 bands, 165 eV screening cutoff) and 47 s (15 k-points, 1,015 bands, 100 eV screening cutoff) on 16 vCPUs.", "Our DFT code, G₀W₀@r²SCAN quasiparticle energies with their ground state, 2 runs (16 atoms): 65 s (40 k-points, 1,015 bands, 100 eV screening cutoff) and 89 s (3 k-points, 4,017 bands, 260 eV screening cutoff) on 60 vCPUs (AMD EPYC).", "Our DFT code, G₀W₀@r²SCAN quasiparticle energies with their ground state, 2 runs (16 atoms, 3 k-points): 14 s (1,015 bands, 100 eV screening cutoff) and 33 s (1,086 bands, 105 eV screening cutoff) on 4 vCPUs (AMD EPYC).", "Our DFT code, r²SCAN+rVV10 single point with band energies (16 atoms, 20 k-points, bands at 4 k-points): 8 s on 4 vCPUs (AMD EPYC)."]}}